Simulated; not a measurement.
{"fragment": "SiCl", "formula": "SiCl", "face": "hexagonal MoSi₂(10-11)", "about": "Part of a network of reactions for the thermal atomic layer deposition of MoSi2 on itself. The slab was cut from the crystal at rev-vdW-DF2's lattice (a = 4.612, c = 6.600 Å), and is 6.8 Å thick, with its lowest 45% of atoms held and Si outermost. In rev-vdW-DF2 it had the lowest surface energy, by only 0.7%, of 24 endings of 6 low-index faces that aren't polar, each in its smallest cell, at chemical potentials midway between those of the film's equilibria with its two neighbouring solids. In rev-vdW-DF2's tests of this slab with Cl, CO and an adatom, a finer k-mesh than the energies' moved an energy of adsorption by up to 0.02 eV (1.5%), a wider cell (where the site was the same) by 0.02 eV (1.3%), and more held layers by 0.03 eV (2.0%), where the percentages are of those energies' mean size. The solid MoSi2 of a cycle's reactions is the usual form, against which this one's static energy is +0.028 eV an atom in rev-vdW-DF2. The film is taken to be this form of the crystal, though it may grow in another, or be amorphous.", "method": "Plane-wave PAW DFT. rev-vdW-DF2 made the structures and vibrations, from starts that learned potentials proposed, and r²SCAN+rVV10, optB88-vdW and RPBE are single points on those structures. optB88-vdW is close kin to rev-vdW-DF2, so their agreement shows little, and RPBE has no dispersion, so it binds large fragments too weakly. A star marks what is adsorbed. Each fragment is alone in its cell on a clean face, where a film that grows is crowded and rough. Energies are electronic, with no zero-point energy unless they say so. The slab is Mo18Si42, with its lowest 27 atoms held, in a cell of 1.07 nm² by 22.5 Å, with a dipole correction. Its k-mesh is 2×2 shifted for structures and 3×3 for energies, which are extrapolated from a Gaussian smearing of 0.2 eV. Each energy had a search for lower electronic states. rev-vdW-DF2's also tested for a magnet, and the other methods have spin only where it found one. Free molecules and solids were relaxed in rev-vdW-DF2 too, in cells and meshes of their own, and each method has one cutoff for them and the slab. Atoms count as bonded within 1.22 times the sum of their covalent radii plus 0.1 Å, and hollows of different stacking aren't told apart. Wavenumbers are with the slab held still, so by the reduced mass the stretch of a bond to one of its atoms is too low, by up to about half where that atom is much the lighter.", "search": "The learned potential PET-MAD relaxed 40 starts, which were made by docking it at random sites. It then tried 16 changes to the lowest. Another learned potential relaxed 48 more starts. DFT relaxed 4 of the proposed structures.", "known_errors": ["Against 9 binding energies of H, O and small molecules on Ru, Rh and Ir, derived from measurements, the mean absolute error was 0.33 eV (29% of the mean size) in rev-vdW-DF2, 0.49 (43%) in r²SCAN+rVV10, 0.33 (29%) in optB88-vdW and 0.29 (25%) in RPBE. In rev-vdW-DF2, all of them were too strong. RPBE's error is mostly that of NH₃ and two alkanes, which it binds too weakly or not at all. In rev-vdW-DF2, 7 differences between them of over 0.2 eV (0.61 on average) were 25% off, and 100% had the right sign. So rev-vdW-DF2 missed our pass mark (0.2 eV and 25%, with differences under 50% off and 85% right in sign). Trends between faces are barely tested. No measured case had a halogen, a precursor or a large ligand, or was on Mo or a compound.", "A random 75 early fragments were searched again, about three times as hard and from another seed. In rev-vdW-DF2 that found a state over 0.1 eV lower (3% of a mean formation energy) in 6 of them, by at most 0.8 eV. The larger ones among them had had about 50 to 65 starts on PET-MAD, where later ones have 112."], "first_starts_that_became_something_else_on_PET-MAD": {"Cl* + Si*": 6}, "formation_energy_eV": {"reaction": "SiH4(g) + HCl(g) → SiCl* + 2.5 H2(g)", "rev-vdW-DF2": -1.74, "r²SCAN+rVV10": -1.77, "optB88-vdW": -1.61, "RPBE": -1.22, "range": "0.55 eV, 35% of their mean size (0.16 eV without RPBE)", "signs": "agree"}, "in_rev-vdW-DF2": {"bonded": "Si to 2 Mo and 3 Si", "bonds_to_the_slab_Å": {"Si1–Si(s)": [2.45, 2.55, 2.92], "Si1–Mo(s)": [2.58, 2.59]}, "own_bonds_Å": {"Si1–Cl2": 2.08}, "bader_charge_e": -0.12, "bader_charges_e": {"Si1": 0.61, "Cl2": -0.73}, "work_function_eV": {"clean": 5.07, "with_it": 5.13}, "d_band_centre_of_the_bonded_atoms_when_clean_eV": -0.19, "largest_move_of_a_slab_atom_Å": 0.27, "wavenumbers_cm-1": "71 74 175 180 222 521", "poses_and_their_eV_above_it_on_the_structures_mesh": [["Si to 2 Mo and 3 Si", 0.0], ["Si to 2 Mo and 2 Si", 0.11], ["Si to 1 Mo and 4 Si", 0.24], ["Si to 1 Mo and 3 Si", 0.31]], "structure_Å": "Si1 0.00 0.00 0.43; Cl2 0.58 0.00 2.43; Mo(s) 1.29 -0.76 -1.68; Mo(s) -0.11 2.03 -1.17; Si(s) 2.34 1.45 -0.57; Si(s) -0.88 -2.08 -0.51; Si(s) -2.44 0.64 0.02"}, "run_times": ["a search for a fragment's poses with the learned potential PET-MAD (62 atoms): 83 s on 16 vCPUs (AMD EPYC).", "relaxations with a learned potential, and not DFT (62 atoms): 4 s on one shared H100.", "rev-vdW-DF2 relaxation of a slab, 5 runs (60 to 62 atoms): 27 to 52 s each on 16 vCPUs (AMD EPYC, Intel Xeon).", "rev-vdW-DF2 single point on a slab, with a search for lower electronic states, 3 runs (60 to 62 atoms): 17 to 321 s each on 16 vCPUs (AMD EPYC, Intel Xeon).", "r²SCAN+rVV10 single point on a slab, with a search for lower electronic states, 2 runs (60 to 62 atoms): 61 to 74 s each on 16 vCPUs (AMD EPYC).", "optB88-vdW single point on a slab, with a search for lower electronic states, 2 runs (60 to 62 atoms): 47 to 101 s each on 16 vCPUs (Intel Xeon).", "RPBE single point on a slab, with a search for lower electronic states, 2 runs (60 to 62 atoms): 24 to 34 s each on 16 vCPUs (Intel Xeon).", "rev-vdW-DF2 force constants of an adsorbate by finite differences in the DFT code (62 atoms): 103 s on 16 vCPUs (AMD EPYC)."]}